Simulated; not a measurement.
{"formula": "MgZnPtO4", "space_group": "Imma", "property": "electric field gradients and quadrupole couplings", "method": {"name": "r²SCAN", "program": "dft", "known_error": "In our tests on 74 crystals, 83 quadrupole couplings of various elements lay typically 10% from the measured ones, and within 25% four times in five, though small ones can be far off."}, "notes": ["The gradients are for atoms at rest. Vzz is the tensor's principal value of largest size. A coupling is the size of eQVzz/h, for the isotope's tabulated quadrupole moment Q (Stone, IAEA, INDC(NDS)-0833, 2021). A site's number counts its element's sites in the structure's order.", "Spin–orbit coupling is left out, which can move the gradients at and beside Pt. In our tests it moved some heavy elements' by next to nothing, and Bi's in Bi₂Se₃ by over half.", "The remaining notes are on the crystal's structure and ground state.", "The gap of an oxide of Zn, Cd, In or tetravalent Sn in r²SCAN is often half the real one."], "values": {"sites": {"Mg": {"Vzz_1e21_V_per_m2": 1.51, "asymmetry": 0.05, "isotope": "25Mg", "quadrupole_coupling_size_MHz": 7.26, "highest_NQR_line_MHz": 2.18}, "Zn": {"Vzz_1e21_V_per_m2": -5.64, "asymmetry": 0.31, "Vzz_axis": "along b", "isotope": "67Zn", "quadrupole_coupling_size_MHz": 16.7, "highest_NQR_line_MHz": 4.9}, "Pt": {"Vzz_1e21_V_per_m2": null}, "O1": {"Vzz_1e21_V_per_m2": 11.7, "asymmetry": 0.61, "isotope": "17O", "quadrupole_coupling_size_MHz": 7.25, "highest_NQR_line_MHz": 2.05}, "O2": {"Vzz_1e21_V_per_m2": -12.2, "asymmetry": 0.26, "isotope": "17O", "quadrupole_coupling_size_MHz": 7.56, "highest_NQR_line_MHz": 2.24}}}, "structure": {"cell": {"a": 5.913, "b": 6.125, "c": 8.488}, "sites": [["Mg", "4c", 0.25, 0.25, 0.25], ["Zn", "4e", 0, 0.25, 0.6479], ["Pt", "4a", 0, 0, 0], ["O", "8h", 0, 0.0215, 0.2384], ["O", "8i", 0.2263, 0.25, 0.0025]], "relaxed_in": "r²SCAN", "starting_structure": "a calculated one from the Alexandria database"}, "ground_state": {"method": "r²SCAN", "program": "dft", "energy_above_hull_meV_per_atom": 0, "magnetic_order": "none"}, "notes_on_the_results": {"notes": ["In 10²¹ V/m², Vzz comes out as −18.4 (asymmetry 0.19) at Pt. That isn't given as a value, since it's what is left of large parts that cancel, on which our codes have disagreed."]}, "run_times": {"this_property": ["r²SCAN single point with electric field gradients (14 atoms, 288 k-points): 11 s on 4 vCPUs (AMD EPYC)."]}}